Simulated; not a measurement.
{"formula": "TiMoBi", "space_group": "Cmcm", "property": "electric field gradients and quadrupole couplings", "method": {"name": "r²SCAN+rVV10", "program": "dft", "known_error": "In our tests on 74 crystals, none a known magnet or with a U, 83 quadrupole couplings lay typically 10% from the measured ones, but small ones can be far off, and in four salts with nearly degenerate d orbitals Fe's Mössbauer splittings were mostly 1.6 to 3 times too large."}, "notes": ["The gradients are for atoms at rest. Vzz is the tensor's principal value of largest size. A coupling is the size of eQVzz/h, for the isotope's tabulated quadrupole moment Q (Stone, IAEA, INDC(NDS)-0833, 2021, and for Bi arXiv:2503.19488). The gradients are calculated with harder PAW data than usual, which can change the gradients at elements other than Bi by about a tenth.", "Spin–orbit coupling is left out, which can move the gradients at and beside Bi. In our tests it moved some heavy elements' by next to nothing, and Bi's in Bi₂Se₃ by over half.", "The gradients are those of the magnetic state, whose order, uneven filling of the orbitals or slight distortion can give a site a gradient or an asymmetry that the structure's symmetry forbids. Where it makes a site's atoms differ, the largest is given. An NQR line leaves out the hyperfine field of that order, which would split it."], "caution": "Some of these results are doubtful; see the notes after them.", "values": {"sites": {"Ti": {"Vzz_1e21_V_per_m2": 1.23, "asymmetry": 0.13, "isotope": "49Ti", "quadrupole_coupling_size_MHz": 7.36, "highest_NQR_line_MHz": 1.57}, "Mo": {"Vzz_1e21_V_per_m2": 4.51, "asymmetry": 0.03, "isotope": "95Mo", "quadrupole_coupling_size_MHz": 2.4, "highest_NQR_line_MHz": 0.719}, "Bi": {"Vzz_1e21_V_per_m2": -23.9, "asymmetry": 0.04, "Vzz_axis": "along b (towards a neighbouring Mo)", "isotope": "209Bi", "quadrupole_coupling_size_MHz": 244, "highest_NQR_line_MHz": 40.7}}}, "structure": {"cell": {"a": 3.301, "b": 23.21, "c": 3.31}, "sites": [["Ti", "4c", 0, 0.1571, 0.25], ["Mo", "4c", 0, 0.2825, 0.25], ["Bi", "4c", 0, 0.4236, 0.25]], "relaxed_in": "r²SCAN+rVV10", "starting_structure": "a calculated one from the Alexandria database"}, "ground_state": {"method": "r²SCAN+rVV10", "program": "dft", "energy_above_hull_meV_per_atom": 80, "magnetic_order": "ferromagnetic"}, "notes_on_the_results": {"notes": ["By Löwdin's projections, Bi's p orbital along the axis of Vzz holds 1.24 electrons, and the two across it 1.08 each on average. These counts move charge from anions to cations, so they compare only between sites with like neighbours, and to about 0.03 electron. In our tests an imbalance of under 0.2 electron followed the gradient poorly.", "At Ti and Mo, a coarser mesh of k-points may change the gradient by up to a quarter, or by 0.04 × 10²¹ V/m² where it is small.", "The remaining notes are on the crystal's structure and ground state.", "The crystal's relaxation began in space group I4/mmm with 6 atoms in the primitive cell, and didn't keep that symmetry.", "DFT often gives a metal weak moments that the real one lacks, so this one's may not be real."]}, "run_times": {"this_property": ["r²SCAN+rVV10 single point with electric field gradients, 2 runs (12 atoms, spin-polarised, 800 eV cutoff): 3.5 min (405 k-points) and 6.6 min (784 k-points) on 16 vCPUs (AMD EPYC).", "r²SCAN+rVV10 single point (12 atoms, 576 k-points, spin-polarised): 2.4 min on 16 vCPUs (AMD EPYC).", "Together these used 3.3 vCPU-hours."]}}